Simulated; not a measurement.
{"formula": "MgRhIrGe", "space_group": "F-43m", "property": "optical response and colour of a metal", "method": {"name": "r²SCAN", "program": "dft", "known_error": "In our tests on 21 metals, its reflectance near 633 nm missed the measured one by 4 percentage points in the median, but by 19 to 28 in copper, TiN and AuAl₂, and in an earlier test by 38 in VN."}, "notes": ["The spectrum is that of independent particles, without local fields or spin–orbit coupling. The free electrons' damping isn't calculated, but taken as 0.1 eV. The transitions between bands are smeared by 0.1 eV, and their lifetimes, which would smooth peaks and dips, are left out.", "A reflectance is a flat surface's at normal incidence, and the colour is that of its mirror reflection in daylight. They and ε are means over polarisations. The film is free-standing and has that mean ε, and the sunlight is AM1.5G. The sphere is far smaller than the wavelength, and a value for a range is a mean over photon energy.", "The lowest plasmon is taken as the first energy at which ε₁ rises through zero with an ε₂ under 2, or under 5 if that zero is sharp. The strongest peak of energy loss can lie far higher. Over 8 eV ε₁ often grazes zero, so the plasmon can be many eV wide, and another zero could have counted. Its energy hasn't been tested against measurement."], "values": {"unscreened_plasma_energy_of_free_electrons_eV": 3.97, "lowest_plasmon_eV": 19.79, "interband_onset_eV": null, "reflectance_percent": {"450 nm": 47, "550 nm": 48, "633 nm": 49, "650 nm": 49}, "permittivity_at_633_nm": {"ε1": 4.5, "ε2": 19}, "interband_ε2": {"0.5 eV": 20, "0.75 eV": 32, "1 eV": 32, "1.25 eV": 25, "1.5 eV": 20, "2 eV": 19, "3 eV": 13, "5 eV": 7.1}, "colour_CIELAB": {"L*": 75, "a*": 0, "b*": 1, "C*": 1}, "sunlight_absorbed_by_an_opaque_piece_percent": 47, "daylight_through_a_10_nm_film_percent": 25, "absorption_of_a_small_sphere_in_water_um2_per_um3": {"400 to 700 nm": 15, "700 to 1350 nm": 5.8}, "mean_interband_ε2_from_800_to_2500_nm": 27}, "structure": {"cell": {"a": 6.069}, "sites": [["Mg", "4a", 0, 0, 0], ["Rh", "4c", 0.25, 0.25, 0.25], ["Ir", "4d", 0.75, 0.75, 0.75], ["Ge", "4b", 0.5, 0.5, 0.5]], "relaxed_in": "r²SCAN", "starting_structure": "a calculated one from the Alexandria database"}, "ground_state": {"method": "r²SCAN", "program": "dft", "energy_above_hull_meV_per_atom": 37, "magnetic_order": "none"}, "notes_on_the_results": {"notes": ["The mean ε₁ first rises through zero at 0.63 eV, but with an ε₂ of 31 that is too damped to count as a plasmon. The lowest zero that is sharp, or has little loss, is the plasmon at 19.79 eV.", "Up to 8 eV, the mean ε₂ of the transitions between bands has local peaks of 34 at 0.9 eV, 12 at 5.4 eV and 8.4 at 6.5 eV. It is already over 1 at 0.3 eV, the lowest energy that is looked at, so no onset is given. A clear window, in which it stays under 1 just above the plasmon, is looked for only where the plasmon lies under 5 eV.", "Between 0.5 and 5 eV, a small sphere of it in water absorbs with its most prominent peak at 4.48 eV, where its cross-section for each volume is 47 μm² per μm³ and ε is 1.2 + 7.1i. The sphere's plasmon needs ε₁ near −3.5 and a small ε₂."]}, "run_times": {"this_property": ["r²SCAN single point with independent-particle optics (4 atoms, 1,024 k-points, 59 bands, k·p interpolation between the k-points): 24 s on 4 vCPUs (AMD EPYC)."]}}